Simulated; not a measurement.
{"formula": "AuPu(PO4)2", "space_group": "C2/m", "property": "magnetic ground state among collinear orders", "method": {"name": "r²SCAN", "program": "dft", "known_error": "On compounds of Ce, Yb and the actinides in our tests, it told rightly whether a magnet has a net moment or is an antiferromagnet in 29 of 41, and gave moments to 30 of 43 that have no magnetic order."}, "notes": ["The moments are spins alone, and a site's is that within a sphere whose radius is about 0.4 of its atom's shortest bond.", "A label such as O2 counts that element's sites, in the structure's order.", "The values with spin–orbit coupling rest on a further run, with no atom moved and the spins started along c. All the others leave it out. A small change in an actinide's spin doesn't show that the coupling matters little.", "The polarisation is averaged over about 0.1 eV.", "A partly filled 5f shell has several states in r²SCAN, and a calculation can end in one that is up to 0.1 eV per atom above the lowest, with another gap and another ranking of the magnetic orders.", "The moments on plutonium are the spins alone, without the orbital moment, which opposes the spin and is usually as large or larger. The real moments on plutonium, and their order, may be quite different, or they may vanish.", "Without a U, r²SCAN can turn an insulating oxide or halide with moments into a metal.", "r²SCAN can give a metal moments that are too large, or that the real one lacks, and can choose the wrong order."], "caution": "Some of these results are doubtful; see the notes after them.", "values": {"magnetic_order": "ferrimagnetic", "kind_of_order_is_decided_in_this_method": false, "net_moment_μB_per_formula_unit": 3.0, "magnetisation_T": 0.17, "site_moments_μB": {"Au": -0.29, "Pu": 3.51, "O2": -0.18, "O3": -0.04}, "spin_polarisation_at_fermi_level_percent": 100, "whole_band_gap_of_the_insulating_spin_eV": 2.64, "with_spin_orbit": {"sizes_of_spin_moments_μB": {"Au": 0.26, "Pu": 3.32, "O": {"from": 0.01, "to": 0.15}}, "net_spin_moment_μB_per_formula_unit": 2.91}, "without_it_on_the_same_k_points": {"sizes_of_spin_moments_μB": {"Au": 0.29, "Pu": 3.51, "O": {"from": 0.01, "to": 0.18}}, "net_spin_moment_μB_per_formula_unit": 3.0}, "list_of_orders": [{"order": "parallel spins on Pu with Au opposed", "energy_meV_per_magnetic_atom": 0}, {"order": "spins opposed in half of the Pu–Pu pairs at 5.45 Å and none at 8.08 Å", "energy_meV_per_magnetic_atom": 8.7}, {"order": "spins opposed in none of the Pu–Pu pairs at 5.45 Å and all at 8.08 Å", "energy_meV_per_magnetic_atom": 9.6}, {"order": "spins opposed in all of the Pu–Pu pairs at 5.45 Å and all at 8.08 Å", "energy_meV_per_magnetic_atom": 11.0}]}, "structure": {"cell": {"a": 9.219, "b": 5.809, "c": 8.079, "beta": 105.98}, "sites": [["Au", "2a", 0, 0, 0], ["Pu", "2c", 0, 0, 0.5], ["P", "4i", 0.3083, 0, 0.2891], ["O", "4i", 0.2039, 0, 0.407], ["O", "4i", 0.2167, 0, 0.0943], ["O", "8j", 0.0944, 0.283, 0.6836]], "relaxed_in": "r²SCAN", "starting_structure": "a calculated one from the Alexandria database"}, "ground_state": {"method": "r²SCAN", "program": "dft", "energy_above_hull_meV_per_atom": 99}, "notes_on_the_results": {"notes": ["By their coarse meshes of k-points, the list's energies can be several meV off.", "The magnetic order is undecided, since the lowest states are too close to rank with confidence. One of them has opposed spins and no net moment, and the values are for another.", "This is the lowest state found from 22 collinear starts. The list's distances and energies, per Pu, are from rougher runs with fewer k-points, on one structure close to the final one. With the two compared states relaxed and with the full k-points, the best other state whose large spins aren't parallel (spins opposed in all of the pairs at 5.45 Å and none at 8.08 Å) lies 2.1 meV per Pu higher. With the full k-points, and relaxed, the order of another kind that might have come closest (at +8.7 in the rougher runs) lies 2.8 meV per Pu above this state. The list leaves out further states, from +12.7 up.", "The states in the list of orders may have different fillings of the f orbitals, and much of their differences in energy may not be a coupling of the spins.", "The ground state's Fermi level lies about 0.3 eV below a gap of about 0.9 eV, with 1 hole between them for every 12 atoms. It is a half-metal, with its gap in the minority spin. r²SCAN puts the filled 5f levels of plutonium too high and the empty ones too low, which can close a gap, and then makes its magnetic order and spin polarisation unreliable.", "Spin–orbit coupling takes the ground state's density of states at the Fermi level from 0.15 to 0.29 per eV per atom. The coupling's change in the states at the Fermi level is only rough, above all near a band's edge, since its tetrahedra aren't corrected for the bands' curvature. The states vary steeply with energy near the Fermi level, so their average can be far from the density at that level itself."]}}